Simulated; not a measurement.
{"series": "the step Si–Si + HF → Si–F + H–Si, at the O vacancy of amorphous SiO₂ in a stack of SiO₂ on strained Si₀.₇₅Ge₀.₂₅(001), by its depth at interface 1, strained Si₀.₇₅Ge₀.₂₅(001) under SiO₂", "what_changes": "its depth, and with it the local bonds and strain, which differ from site to site", "about": "These values are gathered from the members' own records, and the series may have further members that aren't given here. A pair of members is compared in the methods that have both. The methods disagree on it if two put it in opposite orders, each by more than any stated margin, and it's otherwise too close to tell if one is within that margin. Signs are counted likewise. A percentage is null where the mean size is within the margin. Agreement between methods doesn't show that they're right.", "quantities": [{"quantity": "the barrier from the start, in eV", "methods_and_checks": ["Plane-wave PAW DFT, with waves that fade out about a cutoff of 510 eV and end at 561, the one k-point (¼, ¼, ¼) and 0.01 eV of Gaussian smearing. A learned potential proposed each route, and r²SCAN and HSE06 each relaxed its ends and its elastic band, unless a member's note says otherwise. The other hybrids are single points on HSE06's path, and the other functionals on r²SCAN's. Each member has its own lowest route, so the partner atoms can differ, as well as what the series changes. A route has a start and an end. Each is this route's own local minimum, with the reactants or the products side by side, and their lowest form can lie well under it. A site alone was relaxed once from the clean stack's structure, with no search for lower forms. Against 10 measured activation energies of H₂'s reaction with dangling bonds and of the H's loss, with zero-point terms, HSE06 was 0.35 eV off on average (16% of their size). That missed our marks, but beat predicting no change between like cases. The others' mean misses were: HISS 0.36 eV (17%), r²SCAN 0.39 eV (18%). At the Si and Ge of a channel, its barriers counted from H₂ in the gas were on average 0.33 eV too low (21%), and its energies to free an H atom 0.48 eV too high (18%). Some of the measured barriers count from H₂ dissolved in the oxide, which could move that first error by 0.1 eV (6%) either way. Those are all in Si, SiGe, SiC or SiO₂, and no other material's, passivant's or step's energy was checked. On SiO₂ on strained Si₀.₇₅Ge₀.₂₅(001): The disorder of so small a cell leaves a built-in field of about 0.5 V/nm in the film, in HSE06, which shifts its levels with depth. The alloy's order has two planes of pure Si and two of half Ge in turn, which a trend with depth will follow. The three planes beside interface 2 have no Ge."], "members": [{"member": "at a depth of -0.9 Å (O208, which was bonded to two O, one Ge and one Si)", "note": "In r²SCAN another route's start, with the reactants placed otherwise, lies 0.16 eV under this one's, so the barrier from there is that much higher.", "HSE06": 0.8, "HISS": 0.88, "r²SCAN": 0.77, "r²SCAN+rVV10": 0.76, "RPBE": 0.81}, {"member": "at a depth of 0.1 Å (O203, which was bonded to four O)", "HSE06": 1.74, "HISS": 1.84, "r²SCAN": 1.6, "r²SCAN+rVV10": 1.61, "RPBE": 1.62}, {"member": "at a depth of 2.0 Å (O200, which was bonded to four O)", "note": "In HSE06 and r²SCAN an atom over 5 Å away moves by over 0.4 Å between the ends, so the energies may include a change in the stack itself.", "HSE06": 1.14, "HISS": 1.19, "r²SCAN": 1.05, "r²SCAN+rVV10": 1.07, "RPBE": 1.11}, {"member": "at a depth of 5.7 Å (O153, which was bonded to four O)", "note": "In HSE06 the program warned that an end may lie above its minimum, which would make the barrier from it too low. In r²SCAN another route's start, with the reactants placed otherwise, lies 0.24 eV under this one's, so the barrier from there is that much higher.", "HSE06": 1.3, "HISS": 1.35, "r²SCAN": 1.21, "r²SCAN+rVV10": 1.23, "RPBE": 1.28}], "agreement": {"margin": 0.05, "all methods": {"on_each_member's_sign": {"agree": 4, "disagree": 0}, "on_each_pair's_order": {"agree": 6, "disagree": 0}}, "HISS against HSE06": {"on_each_member's_sign": {"agree": 4, "disagree": 0}, "on_each_pair's_order": {"agree": 6, "disagree": 0}, "mean_difference": 0.07, "mean_absolute_difference_as_percent_of_the_mean_size": 5.6, "mean_absolute_difference_in_changes_between_members_as_percent_of_their_mean_size": 6.0}, "r²SCAN against HSE06": {"on_each_member's_sign": {"agree": 4, "disagree": 0}, "on_each_pair's_order": {"agree": 6, "disagree": 0}, "mean_difference": -0.0875, "mean_absolute_difference_as_percent_of_the_mean_size": 7.0, "mean_absolute_difference_in_changes_between_members_as_percent_of_their_mean_size": 11.1}, "r²SCAN+rVV10 against HSE06": {"on_each_member's_sign": {"agree": 4, "disagree": 0}, "on_each_pair's_order": {"agree": 6, "disagree": 0}, "mean_difference": -0.0775, "mean_absolute_difference_as_percent_of_the_mean_size": 6.2, "mean_absolute_difference_in_changes_between_members_as_percent_of_their_mean_size": 9.1}, "RPBE against HSE06": {"on_each_member's_sign": {"agree": 4, "disagree": 0}, "on_each_pair's_order": {"agree": 6, "disagree": 0}, "mean_difference": -0.04, "mean_absolute_difference_as_percent_of_the_mean_size": 3.6, "mean_absolute_difference_in_changes_between_members_as_percent_of_their_mean_size": 13.4}}}, {"quantity": "the reverse barrier, in eV", "methods_and_checks": ["Plane-wave PAW DFT, with waves that fade out about a cutoff of 510 eV and end at 561, the one k-point (¼, ¼, ¼) and 0.01 eV of Gaussian smearing. A learned potential proposed each route, and r²SCAN and HSE06 each relaxed its ends and its elastic band, unless a member's note says otherwise. The other hybrids are single points on HSE06's path, and the other functionals on r²SCAN's. Each member has its own lowest route, so the partner atoms can differ, as well as what the series changes. A route has a start and an end. Each is this route's own local minimum, with the reactants or the products side by side, and their lowest form can lie well under it. A site alone was relaxed once from the clean stack's structure, with no search for lower forms. Against 10 measured activation energies of H₂'s reaction with dangling bonds and of the H's loss, with zero-point terms, HSE06 was 0.35 eV off on average (16% of their size). That missed our marks, but beat predicting no change between like cases. The others' mean misses were: HISS 0.36 eV (17%), r²SCAN 0.39 eV (18%). At the Si and Ge of a channel, its barriers counted from H₂ in the gas were on average 0.33 eV too low (21%), and its energies to free an H atom 0.48 eV too high (18%). Some of the measured barriers count from H₂ dissolved in the oxide, which could move that first error by 0.1 eV (6%) either way. Those are all in Si, SiGe, SiC or SiO₂, and no other material's, passivant's or step's energy was checked. On SiO₂ on strained Si₀.₇₅Ge₀.₂₅(001): The disorder of so small a cell leaves a built-in field of about 0.5 V/nm in the film, in HSE06, which shifts its levels with depth. The alloy's order has two planes of pure Si and two of half Ge in turn, which a trend with depth will follow. The three planes beside interface 2 have no Ge."], "members": [{"member": "at a depth of -0.9 Å (O208, which was bonded to two O, one Ge and one Si)", "note": "In r²SCAN another route's start, with the reactants placed otherwise, lies 0.16 eV under this one's, so the barrier from there is that much higher.", "HSE06": 2.38, "HISS": 2.66, "r²SCAN": 2.4, "r²SCAN+rVV10": 2.37, "RPBE": 2.02}, {"member": "at a depth of 0.1 Å (O203, which was bonded to four O)", "HSE06": 3.0, "HISS": 3.32, "r²SCAN": 2.9, "r²SCAN+rVV10": 2.87, "RPBE": 2.42}, {"member": "at a depth of 2.0 Å (O200, which was bonded to four O)", "note": "In HSE06 and r²SCAN an atom over 5 Å away moves by over 0.4 Å between the ends, so the energies may include a change in the stack itself.", "HSE06": 2.6, "HISS": 2.95, "r²SCAN": 2.54, "r²SCAN+rVV10": 2.5, "RPBE": 2.1}, {"member": "at a depth of 5.7 Å (O153, which was bonded to four O)", "note": "In HSE06 the program warned that an end may lie above its minimum, which would make the barrier from it too low. In r²SCAN another route's start, with the reactants placed otherwise, lies 0.24 eV under this one's, so the barrier from there is that much higher.", "HSE06": 3.87, "HISS": 4.35, "r²SCAN": 3.76, "r²SCAN+rVV10": 3.72, "RPBE": 3.09}], "agreement": {"margin": 0.05, "all methods": {"on_each_member's_sign": {"agree": 4, "disagree": 0}, "on_each_pair's_order": {"agree": 6, "disagree": 0}}, "HISS against HSE06": {"on_each_member's_sign": {"agree": 4, "disagree": 0}, "on_each_pair's_order": {"agree": 6, "disagree": 0}, "mean_difference": 0.357, "mean_absolute_difference_as_percent_of_the_mean_size": 12.1, "mean_absolute_difference_in_changes_between_members_as_percent_of_their_mean_size": 12.9}, "r²SCAN against HSE06": {"on_each_member's_sign": {"agree": 4, "disagree": 0}, "on_each_pair's_order": {"agree": 6, "disagree": 0}, "mean_difference": -0.0625, "mean_absolute_difference_as_percent_of_the_mean_size": 2.4, "mean_absolute_difference_in_changes_between_members_as_percent_of_their_mean_size": 8.8}, "r²SCAN+rVV10 against HSE06": {"on_each_member's_sign": {"agree": 4, "disagree": 0}, "on_each_pair's_order": {"agree": 6, "disagree": 0}, "mean_difference": -0.0975, "mean_absolute_difference_as_percent_of_the_mean_size": 3.3, "mean_absolute_difference_in_changes_between_members_as_percent_of_their_mean_size": 9.2}, "RPBE against HSE06": {"on_each_member's_sign": {"agree": 4, "disagree": 0}, "on_each_pair's_order": {"agree": 6, "disagree": 0}, "mean_difference": -0.555, "mean_absolute_difference_as_percent_of_the_mean_size": 18.7, "mean_absolute_difference_in_changes_between_members_as_percent_of_their_mean_size": 27.5}}}, {"quantity": "the reaction energy, in eV", "methods_and_checks": ["Plane-wave PAW DFT, with waves that fade out about a cutoff of 510 eV and end at 561, the one k-point (¼, ¼, ¼) and 0.01 eV of Gaussian smearing. A learned potential proposed each route, and r²SCAN and HSE06 each relaxed its ends and its elastic band, unless a member's note says otherwise. The other hybrids are single points on HSE06's path, and the other functionals on r²SCAN's. Each member has its own lowest route, so the partner atoms can differ, as well as what the series changes. A route has a start and an end. Each is this route's own local minimum, with the reactants or the products side by side, and their lowest form can lie well under it. A site alone was relaxed once from the clean stack's structure, with no search for lower forms. Against 10 measured activation energies of H₂'s reaction with dangling bonds and of the H's loss, with zero-point terms, HSE06 was 0.35 eV off on average (16% of their size). That missed our marks, but beat predicting no change between like cases. The others' mean misses were: HISS 0.36 eV (17%), r²SCAN 0.39 eV (18%). At the Si and Ge of a channel, its barriers counted from H₂ in the gas were on average 0.33 eV too low (21%), and its energies to free an H atom 0.48 eV too high (18%). Some of the measured barriers count from H₂ dissolved in the oxide, which could move that first error by 0.1 eV (6%) either way. Those are all in Si, SiGe, SiC or SiO₂, and no other material's, passivant's or step's energy was checked. On SiO₂ on strained Si₀.₇₅Ge₀.₂₅(001): The disorder of so small a cell leaves a built-in field of about 0.5 V/nm in the film, in HSE06, which shifts its levels with depth. The alloy's order has two planes of pure Si and two of half Ge in turn, which a trend with depth will follow. The three planes beside interface 2 have no Ge."], "members": [{"member": "at a depth of -0.9 Å (O208, which was bonded to two O, one Ge and one Si)", "note": "In r²SCAN another route's start, with the reactants placed otherwise, lies 0.16 eV under this one's, so the barrier from there is that much higher.", "HSE06": -1.58, "HISS": -1.79, "r²SCAN": -1.64, "r²SCAN+rVV10": -1.61, "RPBE": -1.21}, {"member": "at a depth of 0.1 Å (O203, which was bonded to four O)", "HSE06": -1.27, "HISS": -1.48, "r²SCAN": -1.3, "r²SCAN+rVV10": -1.27, "RPBE": -0.8}, {"member": "at a depth of 2.0 Å (O200, which was bonded to four O)", "note": "In HSE06 and r²SCAN an atom over 5 Å away moves by over 0.4 Å between the ends, so the energies may include a change in the stack itself.", "HSE06": -1.46, "HISS": -1.76, "r²SCAN": -1.49, "r²SCAN+rVV10": -1.44, "RPBE": -1.0}, {"member": "at a depth of 5.7 Å (O153, which was bonded to four O)", "note": "In HSE06 the program warned that an end may lie above its minimum, which would make the barrier from it too low. In r²SCAN another route's start, with the reactants placed otherwise, lies 0.24 eV under this one's, so the barrier from there is that much higher.", "HSE06": -2.58, "HISS": -3.01, "r²SCAN": -2.55, "r²SCAN+rVV10": -2.49, "RPBE": -1.81}], "agreement": {"margin": 0.05, "all methods": {"on_each_member's_sign": {"agree": 4, "disagree": 0}, "on_each_pair's_order": {"agree": 5, "disagree": 0, "too_close_to_tell": 1}}, "HISS against HSE06": {"on_each_member's_sign": {"agree": 4, "disagree": 0}, "on_each_pair's_order": {"agree": 5, "disagree": 0, "too_close_to_tell": 1}, "mean_difference": -0.287, "mean_absolute_difference_as_percent_of_the_mean_size": 16.7, "mean_absolute_difference_in_changes_between_members_as_percent_of_their_mean_size": 18.5}, "r²SCAN against HSE06": {"on_each_member's_sign": {"agree": 4, "disagree": 0}, "on_each_pair's_order": {"agree": 6, "disagree": 0}, "mean_difference": -0.0225, "mean_absolute_difference_as_percent_of_the_mean_size": 2.2, "mean_absolute_difference_in_changes_between_members_as_percent_of_their_mean_size": 6.7}, "r²SCAN+rVV10 against HSE06": {"on_each_member's_sign": {"agree": 4, "disagree": 0}, "on_each_pair's_order": {"agree": 6, "disagree": 0}, "mean_difference": 0.02, "mean_absolute_difference_as_percent_of_the_mean_size": 2.0, "mean_absolute_difference_in_changes_between_members_as_percent_of_their_mean_size": 9.4}, "RPBE against HSE06": {"on_each_member's_sign": {"agree": 4, "disagree": 0}, "on_each_pair's_order": {"agree": 6, "disagree": 0}, "mean_difference": 0.518, "mean_absolute_difference_as_percent_of_the_mean_size": 30.0, "mean_absolute_difference_in_changes_between_members_as_percent_of_their_mean_size": 29.9}}}, {"quantity": "the top's height over the separated reactants, with the site neutral, any molecule in the gas and any carrier at the band edge of Si₀.₇₅Ge₀.₂₅, in eV", "methods_and_checks": ["Plane-wave PAW DFT, with waves that fade out about a cutoff of 510 eV and end at 561, the one k-point (¼, ¼, ¼) and 0.01 eV of Gaussian smearing. A learned potential proposed each route, and r²SCAN and HSE06 each relaxed its ends and its elastic band, unless a member's note says otherwise. The other hybrids are single points on HSE06's path, and the other functionals on r²SCAN's. Each member has its own lowest route, so the partner atoms can differ, as well as what the series changes. A route has a start and an end. Each is this route's own local minimum, with the reactants or the products side by side, and their lowest form can lie well under it. A site alone was relaxed once from the clean stack's structure, with no search for lower forms. Against 10 measured activation energies of H₂'s reaction with dangling bonds and of the H's loss, with zero-point terms, HSE06 was 0.35 eV off on average (16% of their size). That missed our marks, but beat predicting no change between like cases. The others' mean misses were: HISS 0.36 eV (17%), r²SCAN 0.39 eV (18%). At the Si and Ge of a channel, its barriers counted from H₂ in the gas were on average 0.33 eV too low (21%), and its energies to free an H atom 0.48 eV too high (18%). Some of the measured barriers count from H₂ dissolved in the oxide, which could move that first error by 0.1 eV (6%) either way. Those are all in Si, SiGe, SiC or SiO₂, and no other material's, passivant's or step's energy was checked. On SiO₂ on strained Si₀.₇₅Ge₀.₂₅(001): The disorder of so small a cell leaves a built-in field of about 0.5 V/nm in the film, in HSE06, which shifts its levels with depth. The alloy's order has two planes of pure Si and two of half Ge in turn, which a trend with depth will follow. The three planes beside interface 2 have no Ge."], "members": [{"member": "at a depth of -0.9 Å (O208, which was bonded to two O, one Ge and one Si)", "note": "In r²SCAN another route's start, with the reactants placed otherwise, lies 0.16 eV under this one's, so the barrier from there is that much higher.", "HSE06": 0.97, "HISS": 1.0, "r²SCAN": 0.74, "r²SCAN+rVV10": 0.58, "RPBE": 1.28}, {"member": "at a depth of 2.0 Å (O200, which was bonded to four O)", "note": "In HSE06 and r²SCAN an atom over 5 Å away moves by over 0.4 Å between the ends, so the energies may include a change in the stack itself.", "HSE06": 1.14, "HISS": 1.13, "r²SCAN": 0.84, "r²SCAN+rVV10": 0.69, "RPBE": 1.49}, {"member": "at a depth of 5.7 Å (O153, which was bonded to four O)", "note": "In HSE06 the program warned that an end may lie above its minimum, which would make the barrier from it too low. In r²SCAN another route's start, with the reactants placed otherwise, lies 0.24 eV under this one's, so the barrier from there is that much higher.", "HSE06": 1.46, "HISS": 1.46, "r²SCAN": 1.16, "r²SCAN+rVV10": 1.03, "RPBE": 1.85}], "agreement": {"margin": 0.05, "all methods": {"on_each_member's_sign": {"agree": 3, "disagree": 0}, "on_each_pair's_order": {"agree": 3, "disagree": 0}}, "HISS against HSE06": {"on_each_member's_sign": {"agree": 3, "disagree": 0}, "on_each_pair's_order": {"agree": 3, "disagree": 0}, "mean_difference": 0.00667, "mean_absolute_difference_as_percent_of_the_mean_size": 1.1, "mean_absolute_difference_in_changes_between_members_as_percent_of_their_mean_size": 8.2}, "r²SCAN against HSE06": {"on_each_member's_sign": {"agree": 3, "disagree": 0}, "on_each_pair's_order": {"agree": 3, "disagree": 0}, "mean_difference": -0.277, "mean_absolute_difference_as_percent_of_the_mean_size": 23.2, "mean_absolute_difference_in_changes_between_members_as_percent_of_their_mean_size": 14.3}, "r²SCAN+rVV10 against HSE06": {"on_each_member's_sign": {"agree": 3, "disagree": 0}, "on_each_pair's_order": {"agree": 3, "disagree": 0}, "mean_difference": -0.423, "mean_absolute_difference_as_percent_of_the_mean_size": 35.6, "mean_absolute_difference_in_changes_between_members_as_percent_of_their_mean_size": 12.2}, "RPBE against HSE06": {"on_each_member's_sign": {"agree": 3, "disagree": 0}, "on_each_pair's_order": {"agree": 3, "disagree": 0}, "mean_difference": 0.35, "mean_absolute_difference_as_percent_of_the_mean_size": 29.4, "mean_absolute_difference_in_changes_between_members_as_percent_of_their_mean_size": 16.3}}}]}